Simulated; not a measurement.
{"formula": "Li2BeH4", "space_group": "I-42m", "property": "effective masses", "method": {"name": "r²SCAN without spin–orbit coupling or phonons, as the bare bands' conductivity masses, averaged over each edge's carriers at 300 K", "program": "The DFT code and BoltzTraP2 26.3.1", "known_error": "In our tests against HSE06 with spin–orbit coupling, r²SCAN's mean masses were 8% off for the electrons of 12 semiconductors and 13% off for the holes of nine, which were mostly too light."}, "notes": ["A carrier's mass is the harmonic mean over directions.", "The distance to the next band is the least at one k-point, among the states within 0.1 eV of the edge.", "Coordinates of k are in the reciprocal axes of the conventional cell.", "The remaining notes are on the crystal's structure and ground state.", "The gap in r²SCAN is typically 20 to 30% too narrow, by our tests."], "structure": {"cell": {"a": 4.488, "c": 6.502}, "sites": [["Li", "4d", 0, 0.5, 0.25], ["Be", "2a", 0, 0, 0], ["H", "8i", 0.1885, 0.1885, 0.1188]], "relaxed_in": "r²SCAN", "starting_structure": "a calculated one from the Alexandria database"}, "values": {"electron_mass_mₑ": 0.52, "electron_masses_by_direction_mₑ": {"in the ab plane": 0.55, "along c": 0.47}, "electron_density_of_states_mass_mₑ": 0.84, "effective_density_of_conduction_states_at_300_K_per_cm3": 1.9e+19, "conduction_bottom_at": "zone-boundary point k = (0.5, 0.5, 0)", "distance_to_the_next_conduction_band_eV": 0.72, "hole_mass_mₑ": 1.1, "hole_masses_by_direction_mₑ": {"in the ab plane": 1.4, "along c": 0.86}, "hole_density_of_states_mass_mₑ": 1.1, "effective_density_of_valence_states_at_300_K_per_cm3": 3e+19, "valence_top_at": "Γ", "distance_to_the_next_valence_band_eV": 0.91}, "ground_state": {"method": "r²SCAN", "program": "dft", "energy_above_hull_meV_per_atom": 12, "magnetic_order": "none"}, "notes_on_the_results": {"notes": ["The remaining notes are on the crystal's structure and ground state.", "The crystal lies 12 meV per atom above another structure of this formula, a measured one (COD 4311660) in space group P2_1/c."]}, "run_times": {"this_property": ["r²SCAN single point with band energies, 6 runs (7 atoms, 5×5×5 k-mesh): from 4 s (bands at 46 k-points) to 9 s (bands at 320 k-points) on 4 vCPUs (Intel Xeon), summing to 39 s.", "BoltzTraP2, band interpolation and Boltzmann transport (7 atoms, 2 bands, 357 irreducible k-points): 21 s on 4 vCPUs (Intel Xeon).", "Together these used 4.0 vCPU-minutes."]}}